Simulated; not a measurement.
{"formula": "GaPO3Se", "space_group": "P1", "property": "spin–orbit splittings at the band edges", "method": {"name": "r²SCAN with spin–orbit coupling", "program": "dft", "known_error": "In our tests on 11 semiconductors with no atom heavier than tellurium, r²SCAN's split-off energies were typically 5% under the measured ones (in Carrier and Wei, arXiv:cond-mat/0403409), while its gaps are usually too narrow, and its spin splittings have had only one test against measurement (Sakano et al., arXiv:1205.3005)."}, "notes": ["The bands, and so the gap, were made self-consistent with spin–orbit coupling, with no atom moved.", "Coordinates of k are in the reciprocal axes of the conventional cell.", "The remaining notes are on the crystal's structure and ground state.", "The gap in r²SCAN is typically 20 to 30% too narrow, by our tests."], "structure": {"cell": {"a": 4.867, "b": 5.015, "c": 5.562, "alpha": 112.66, "beta": 92.83, "gamma": 117.77}, "sites": [["Ga", "1a", 0, 0, 0], ["P", "1a", 0.7417, 0.4893, 0.2334], ["O", "1a", 0.4077, 0.2662, 0.2543], ["O", "1a", 0.7333, 0.7458, 0.1519], ["O", "1a", 0.8538, 0.2857, 0.0233], ["Se", "1a", 0.1256, 0.7389, 0.6113]], "relaxed_in": "r²SCAN", "starting_structure": "a calculated one from the Open Quantum Materials Database"}, "values": {"r²SCAN_gap_without_the_coupling_eV": 3.5, "r²SCAN_gap_with_the_coupling_eV": 3.5, "valence_top_at": "near k = (0.47, 0, −0.51)", "conduction_bottom_at": "Γ", "valence_spin_splitting_meV": 10, "valence_spin_splitting_coefficient_α_eV_Å": 0.12, "conduction_spin_splitting_meV": 0, "conduction_spin_splitting_coefficient_α_eV_Å": 0.15}, "ground_state": {"method": "r²SCAN", "program": "dft", "energy_above_hull_meV_per_atom": 87, "magnetic_order": "none"}, "notes_on_the_results": {"notes": ["Without the coupling, neither edge is a threefold level that lies clear of the other bands, so no split-off energy is given.", "Spins at the valence edge: the band's two branches lie 9.8 meV apart. The edge lies 0.050 Å⁻¹ from the zone-boundary point k = (0.5, 0, −0.5), where time reversal makes them meet, and 2.7 meV higher than the band there. Near that point they part by 2αk, with a linear coefficient α of 0.12 eV Å roughly along [2 1 2] and next to nothing across it. The spins keep mostly to one axis, roughly along [0 1 2]. Their component along it makes up 100% of their squared length, with each direction of k weighted by its splitting squared. Rashba's pattern makes up 21% of the spins' squared length, with the same weights.", "Spins at the conduction edge: the band's two branches lie within 1 meV of each other. Near Γ they part by 2αk, with a linear coefficient α of 0.15 eV Å roughly along [1 2 3], 0.09 roughly along [1 2 0], and next to nothing at right angles to both. The spins circle round the point at right angles to k, in Rashba's pattern. Their component along any one axis makes up at most 75% of their squared length, with each direction of k weighted by its splitting squared. Rashba's pattern makes up 93% of the spins' squared length, with the same weights."]}, "run_times": {"this_property": ["r²SCAN+SOC single point with band energies (6 atoms, 80 k-points, with a search for the band edges over many further k-points): 18 s on 16 vCPUs (AMD EPYC)."]}}